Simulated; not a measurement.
{"formula": "Ca2PtSi2", "space_group": "C2/m", "property": "orbital make-up of the electronic states", "method": {"name": "r²SCAN, with Löwdin's projections of the states", "program": "our DFT code", "known_error": "In our tests on 61 crystals, our DFT code and VASP agreed within 0.05 eV on a centre and 1 point on a share nine times in ten, but another choice of orbitals often changes a share by 10 to 60% of itself, and typically moves a centre by 0.1 eV, or by 0.3 for an early metal's d and 0.7 for a metal's p."}, "notes": ["Our DFT code projects the states on free atoms' orbitals, made orthogonal by Löwdin's method, and our own script averages over energy, so counts and shares are approximate.", "A shell's centre is the mean energy of the middle 80% of its filled states, over all its element's atoms, and its marks are the means around their 10% and 90% points. Its count includes its share of the bonds, so a formally empty shell has one too.", "Energies are from the Fermi level, and states are counted down to −12 eV, or −17 for Si 3p. A shell may have gaps between its marks, so its centre is a mean and needn't be a level. Weight in a distant band can pull a mark far out, and the centre too.", "Densities of states are of both spins, and are converged to about 5%, except beside narrow peaks and in dips. Those at the Fermi level are averaged over about 0.1 eV, so beside a steep edge they take in its tail.", "The rest of the states lies in shells that aren't named, such as most elements' outer s, or in no orbital, as between the atoms. Most metals' empty p shells aren't projected on, so their neighbours' counts and shares take in part of that weight.", "The empty d shell of Ca is projected on for the shares, and not for the counts.", "The d shell of Ca is wide enough to take in part of the neighbours' states, so its weight at the Fermi level can be too high.", "These states are calculated without spin–orbit coupling, which would split Pt 5d."], "values": {"filled_shells": {"Pt 5d": {"electrons_per_atom": 9.1, "centre_eV": -3.74, "lower_mark_eV": -5.3, "upper_mark_eV": -2.0}, "Si 3p": {"electrons_per_atom": 3.4, "centre_eV": -2.6, "lower_mark_eV": -5.7, "upper_mark_eV": -0.5}}, "states_at_the_fermi_level_per_eV_per_atom": 0.34, "mean_states_per_eV_per_atom_in_ranges_from_the_fermi_level": {"−1.5 to 0 eV": 0.53, "−0.3 to 0 eV": 0.42, "0 to 0.3 eV": 0.34, "0 to 1.5 eV": 0.31}, "shares_at_the_fermi_level_percent": {"Si 3p": 44, "Ca 3d": 29, "Pt 5d": 14, "the rest": 12}, "states_at_the_fermi_level_per_eV_per_atom_of_its_element": {"Ca 3d": 0.25, "Pt 5d": 0.24, "Si 3p": 0.37}}, "structure": {"cell": {"a": 10.545, "b": 4.311, "c": 10.384, "beta": 118.86}, "sites": [["Ca", "4i", 0.0042, 0, 0.324], ["Ca", "4i", 0.1918, 0, 0.11], ["Pt", "4i", 0.2707, 0, 0.6492], ["Si", "4i", 0.3545, 0, 0.4464], ["Si", "4i", 0.4926, 0, 0.1132]], "relaxed_in": "r²SCAN", "starting_structure": "a calculated one from the Open Quantum Materials Database"}, "ground_state": {"method": "r²SCAN", "program": "our DFT code", "energy_above_hull_meV_per_atom": 33, "magnetic_order": "none"}, "notes_on_the_results": {"notes": ["Within 1.5 eV of the Fermi level the density of states, per eV and atom and averaged over about 0.1 eV, is highest (0.80) at the upper end of that range. Within 1.5 eV of the Fermi level it is lowest (0.20) at +1.00 eV."]}, "run_times": {"this_property": ["Our DFT code, r²SCAN single point with density of states, 2 runs (10 atoms, 9×9×9 k-mesh, 17×17×17 k-mesh for the density of states): 67 to 69 s each on 16 vCPUs (AMD EPYC).", "Of these, the runs added for the analysis of the shells (methods run: r²SCAN) used 18 vCPU-minutes.", "Of these, the runs added for the analysis of the Fermi level (methods run: r²SCAN) used 18 vCPU-minutes.", "A calculation may also rest on runs that weren't added for it."]}}